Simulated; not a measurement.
{"formula": "Na2PdO2", "space_group": "Immm", "property": "spin–orbit splittings at the band edges", "method": {"name": "r²SCAN with spin–orbit coupling", "program": "dft", "known_error": "In our tests on 11 semiconductors with no atom heavier than tellurium, r²SCAN's split-off energies were typically 5% under the measured ones (in Carrier and Wei, arXiv:cond-mat/0403409), while its gaps are usually too narrow, and its spin splittings have had only one test against measurement (Sakano et al., arXiv:1205.3005)."}, "notes": ["The bands, and so the gap, were made self-consistent with spin–orbit coupling, with no atom moved.", "The crystal has an inversion, which with time reversal keeps every level twofold, so no band's spins are split.", "Coordinates of k are in the reciprocal axes of the conventional cell.", "The remaining notes are on the crystal's structure and ground state.", "In our tests on compounds of Rh, Ir, Pd, Pt or Au with oxygen or a halogen, the gap in r²SCAN was typically 30 to 50% narrower than HSE06's, which may itself be too wide."], "structure": {"cell": {"a": 3.071, "b": 4.549, "c": 9.63}, "sites": [["Na", "4i", 0, 0, 0.3201], ["Pd", "2a", 0, 0, 0], ["O", "4j", 0.5, 0, 0.14]], "relaxed_in": "r²SCAN", "starting_structure": "a calculated one, made by putting other elements into a structure from the Materials Project or the Crystallography Open Database and relaxing it with the learned potential PET-OMat"}, "values": {"r²SCAN_gap_without_the_coupling_eV": 1.58, "r²SCAN_gap_with_the_coupling_eV": 1.58, "valence_top_at": "zone-boundary point k = (0, 0, 1)", "conduction_bottom_at": "near k = (0.28, 0, 0.99)", "valence_spin_splitting_meV": 0, "valence_spin_splitting_coefficient_α_eV_Å": 0, "conduction_spin_splitting_meV": 0, "conduction_spin_splitting_coefficient_α_eV_Å": 0}, "ground_state": {"method": "r²SCAN", "program": "dft", "energy_above_hull_meV_per_atom": 0, "magnetic_order": "none"}, "notes_on_the_results": {"notes": ["Without the coupling, neither edge is a threefold level that lies clear of the other bands, so no split-off energy is given."]}, "run_times": {"this_property": ["r²SCAN+SOC single point with band energies (5 atoms, 135 k-points, with a search for the band edges over many further k-points): 5 s on 16 vCPUs (AMD EPYC)."]}}